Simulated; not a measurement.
{"formula": "BaZnAsF", "space_group": "P4/nmm", "property": "point defect", "of": {"defect": "Al on Zn's site"}, "method": {"name": "HSE06 supercell at one k-point, with the atoms held where r²SCAN left them after a search in PBEsol, and corrected for its size", "program": "VASP 6.6.1, with our DFT code for the band gap and the permittivities, and pydefect 0.10.1 for the correction"}, "notes": ["Charges from +1 to −1 were calculated, in a supercell of 48 atoms whose images lie 9.5 Å apart. There, at one mean-value k-point, away from Γ, VASP relaxed ten defect structures with PBEsol, and then, with r²SCAN, the best at each charge that the defect held. A relaxation stops, often at its first step in the second functional, once it is predicted to gain under 4 meV more in the first or 8 meV in the second, and that gain is counted. One that runs out of steps may have up to 50 meV left. The size correction (after Kumagai and Oba) uses a static permittivity of 13.5 to 17.8 by axis.", "Only the nearest neighbours are listed, so longer bonds may be left out.", "A shallow level's depth isn't the hybrid's own, since the model takes its mass and permittivity from the study in r²SCAN."], "caution": "Some of these results are doubtful; see the notes after them.", "values": {"host_band_gap_eV": 1.01, "stable_charges": [1, 0], "transition_levels": [{"charges": "+1/0", "above_valence_band_eV": 0.99, "below_conduction_band_eV": 0.01, "kind": "shallow donor"}]}, "structure": {"origin_choice": 2, "cell": {"a": 4.234, "c": 9.566}, "sites": [["Ba", "2c", 0.25, 0.25, 0.3366], ["Zn", "2a", 0.75, 0.25, 0], ["As", "2c", 0.25, 0.25, 0.8455], ["F", "2b", 0.75, 0.25, 0.5]], "relaxed_in": "r²SCAN", "starting_structure": "a calculated one from the Materials Project"}, "ground_state": {"method": "r²SCAN", "program": "our DFT code", "energy_above_hull_meV_per_atom": 0, "magnetic_order": "none"}, "notes_on_the_results": {"notes": ["VASP then ran HSE06 on two of the defect's structures and on the perfect cell, with the atoms held. Those are the states that were stable in r²SCAN or might become so, and the hybrid hasn't tested any other charge. The valence-band top is the perfect cell's highest level, moved by r²SCAN's step from its k-point to the true top, and the gap of 1.0 eV is HSE06's by our DFT code.", "As the Fermi level rises through the gap, the defect's charge goes from +1 to 0. (+1/0) is shallow: no deeper state of its electron was found, and a hydrogen-like model with a calculated band mass of 0.23 free-electron masses binds it by roughly 0.012 eV. No negative state was found to be stable in the gap.", "Counting from the valence-band top, the study from r²SCAN's energies, in the same gap, has (+1/0) shallow, about 0.012 eV from the conduction-band bottom by a hydrogen-like model.", "At a charge of +1, it has 4 As at 2.52 Å and 4 Zn at 3.05 Å, where Zn had 4 As at 2.58 Å and 4 Zn at 2.99 Å.", "In HSE06 some of the charge is in a band at a charge of 0, so that state is left out.", "At a charge of −1 the extra electrons spread widely from each of the search's usual starting structures that settled in PBEsol, whose conduction band lies too low. So four distorted starting structures were relaxed again at a k-point where that band lies 0.74 eV higher. None gave a settled structure with those electrons localised in the gap. A DX centre isn't ruled out.", "These further numbers aren't settled. A state at a charge of 0 isn't counted, since some of the charge is in a band. If it is counted, then by HSE06's own states, at +1 and 0, (+1/0) lies 0.47 eV inside the conduction band. The energy of so spread an electron depends on the cell. At its one k-point, the perfect crystal's lowest empty level lies 0.90 eV above the conduction-band bottom, and the electron gains up to 0.13 eV by exchange with itself.", "The remaining notes are on the crystal's structure and ground state.", "At its size, the gap in r²SCAN is typically 20 to 40% too narrow, by our tests, and can be under half the real one."], "on_the_method": {"known_error": "Twenty donors' levels were 0.13 eV from measured ones on average, but the eight deeper than 0.1 eV were 0.3 off and the worst 1.2."}}, "run_times": {"this_property": ["Our DFT code, r²SCAN single point (8 atoms, 64 k-points): 8 s on 4 vCPUs (AMD EPYC).", "Our DFT code, HSE06 single point (8 atoms, 147 k-points): 38 s on 16 vCPUs (AMD EPYC).", "Our DFT code, r²SCAN single point with band energies (8 atoms, 147 k-points, bands at 4 k-points): 7 s on 4 vCPUs (AMD EPYC).", "Our DFT code, r²SCAN DFPT Γ-point phonons, permittivity and Born charges with their ground state (8 atoms, 256 k-points, further k-points of its own for the field's response): 78 s on 16 vCPUs (AMD EPYC).", "pydefect, finite-size charge corrections, 10 runs: 2 to 3 s each on 4 vCPUs (AMD EPYC), summing to 24 s.", "Its runs, timed or not, include those on the perfect crystal, and the semilocal search for the defect's structures."]}}